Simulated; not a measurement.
{"formula": "Ba2Au2BiAs", "space_group": "P-6m2", "property": "orbital make-up of the electronic states", "method": {"name": "r²SCAN+rVV10, with Löwdin's projections of the states", "program": "our DFT code", "known_error": "In our tests on 61 crystals, our DFT code and VASP agreed within 0.05 eV on a centre and 1 point on a share nine times in ten, but another choice of orbitals often changes a share by 10 to 60% of itself, and typically moves a centre by 0.1 eV, or by 0.3 for an early metal's d and 0.7 for a metal's p."}, "notes": ["Our DFT code projects the states on free atoms' orbitals, made orthogonal by Löwdin's method, and our own script averages over energy, so counts and shares are approximate.", "A shell's centre is the mean energy of the middle 80% of its filled states, over all its element's atoms, and its marks are the means around their 10% and 90% points. Its count includes its share of the bonds, so a formally empty shell has one too.", "Energies are from the Fermi level, and states are counted down to −12 eV, or −17 for Ba 5p, Bi 6s, Bi 6p, As 4s and As 4p. A shell may have gaps between its marks, so its centre is a mean and needn't be a level. Weight in a distant band can pull a mark far out, and the centre too.", "Densities of states are of both spins, and are converged to about 5%, except beside narrow peaks and in dips. Those at the Fermi level are averaged over about 0.1 eV, so beside a steep edge they take in its tail.", "The rest of the states lies in shells that aren't named, such as most elements' outer s, or in no orbital, as between the atoms. Most metals' empty p shells aren't projected on, so their neighbours' counts and shares take in part of that weight.", "The empty d shell of Ba is projected on for the shares, and not for the counts.", "The d shell of Ba is wide enough to take in part of the neighbours' states, so its weight at the Fermi level can be too high.", "These states are calculated without spin–orbit coupling, which would split Au 5d, Ba 5p and Bi 6p."], "caution": "The crystal's structure or ground state is in some doubt; see the notes after the results.", "structure": {"cell": {"a": 4.75, "c": 9.14}, "sites": [["Ba", "2g", 0, 0, 0.2364], ["Au", "1c", "1/3", "2/3", 0], ["Au", "1f", "2/3", "1/3", 0.5], ["Bi", "1d", "1/3", "2/3", 0.5], ["As", "1e", "2/3", "1/3", 0]], "relaxed_in": "r²SCAN+rVV10", "starting_structure": "a calculated one from the Open Quantum Materials Database"}, "values": {"filled_shells": {"Ba 5p": {"electrons_per_atom": 6.0, "centre_eV": -14.09, "lower_mark_eV": -14.3, "upper_mark_eV": -13.6}, "Au 5d": {"electrons_per_atom": 9.8, "centre_eV": -4.91, "lower_mark_eV": -5.7, "upper_mark_eV": -3.9}, "Bi 6s": {"electrons_per_atom": 1.8, "centre_eV": -11.24, "lower_mark_eV": -12.1, "upper_mark_eV": -6.7}, "Bi 6p": {"electrons_per_atom": 4.3, "centre_eV": -2.64, "lower_mark_eV": -5.8, "upper_mark_eV": -1.1}, "As 4s": {"electrons_per_atom": 1.8, "centre_eV": -11.09, "lower_mark_eV": -12.0, "upper_mark_eV": -7.4}, "As 4p": {"electrons_per_atom": 4.4, "centre_eV": -2.87, "lower_mark_eV": -5.8, "upper_mark_eV": -1.4}}, "states_at_the_fermi_level_per_eV_per_atom": 0.058, "mean_states_per_eV_per_atom_in_ranges_from_the_fermi_level": {"−1.5 to 0 eV": 0.32, "−0.3 to 0 eV": 0.073, "0 to 0.3 eV": 0.08, "0 to 1.5 eV": 0.47}, "shares_at_the_fermi_level_percent": {"Bi 6p": 32, "Ba 5d": 21, "As 4p": 14, "Au 5d": 12, "As 4s": 4, "the rest": 17}, "states_at_the_fermi_level_per_eV_per_atom_of_its_element": {"Ba 5d": 0.036, "Au 5d": 0.02, "Bi 6s": 0.0, "Bi 6p": 0.11, "As 4s": 0.014, "As 4p": 0.051}}, "ground_state": {"method": "r²SCAN+rVV10", "program": "our DFT code", "energy_above_hull_meV_per_atom": 34, "magnetic_order": "none"}, "notes_on_the_results": {"notes": ["Within 1.5 eV of the Fermi level the density of states, per eV and atom and averaged over about 0.1 eV, is highest (1.12) at the lower end of that range. Within 1.5 eV of the Fermi level it is lowest (0.025) at −0.05 eV.", "The remaining notes are on the crystal's structure and ground state.", "The ground state's bands, in r²SCAN+rVV10, touch or overlap only slightly, and that functional can close a real gap.", "Spin–orbit coupling takes the ground state's density of states at the Fermi level from 0.06 to 0.10 per eV per atom."]}, "run_times": {"this_property": ["Our DFT code, r²SCAN+rVV10 single point with density of states, 2 runs (6 atoms, 196 k-points, 2,048-point k-mesh for the density of states): 22 to 25 s each on 16 vCPUs (AMD EPYC).", "Of these, the runs added for the analysis of the shells (methods run: r²SCAN+rVV10) used 5.9 vCPU-minutes.", "Of these, the runs added for the analysis of the Fermi level (methods run: r²SCAN+rVV10) used 6.7 vCPU-minutes.", "A calculation may also rest on runs that weren't added for it."]}}